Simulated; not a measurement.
{"formula": "Ca2MnS3", "space_group": "Pnma", "property": "electric field gradients and quadrupole couplings", "method": {"name": "r²SCAN", "program": "dft", "known_error": "In our tests on 74 crystals, none a known magnet or with a U, 83 quadrupole couplings lay typically 10% from the measured ones, but small ones can be far off, and in four salts with nearly degenerate d orbitals Fe's Mössbauer splittings were mostly 1.6 to 3 times too large."}, "notes": ["The gradients are for atoms at rest. Vzz is the tensor's principal value of largest size. A coupling is the size of eQVzz/h, for the isotope's tabulated quadrupole moment Q (Stone, IAEA, INDC(NDS)-0833, 2021). A site's number counts its element's sites in the structure's order.", "The gradients are those of the magnetic state, whose order, uneven filling of the orbitals or slight distortion can give a site a gradient or an asymmetry that the structure's symmetry forbids. Where it makes a site's atoms differ, the largest is given. An NQR line leaves out the hyperfine field of that order, which would split it.", "The remaining notes are on the crystal's structure and ground state.", "r²SCAN can choose the wrong magnetic order, or give one to a crystal that really has none."], "caution": "The crystal's structure or ground state is in some doubt; see the notes after the results.", "structure": {"cell": {"a": 8.354, "b": 3.895, "c": 15.954}, "sites": [["Ca", "4c", 0.1035, 0.25, 0.2201], ["Ca", "4c", 0.2041, 0.25, 0.9493], ["Mn", "4c", 0.0978, 0.25, 0.6215], ["S", "4c", 0.0579, 0.25, 0.4018], ["S", "4c", 0.1545, 0.25, 0.7693], ["S", "4c", 0.3652, 0.25, 0.5716]], "relaxed_in": "r²SCAN", "starting_structure": "a calculated one from the Alexandria database"}, "values": {"sites": {"Ca1": {"Vzz_1e21_V_per_m2": 0.73, "asymmetry": 0.6, "isotope": "43Ca", "quadrupole_coupling_size_MHz": 0.718, "highest_NQR_line_MHz": 0.148}, "Ca2": {"Vzz_1e21_V_per_m2": -1.65, "asymmetry": 0.69, "isotope": "43Ca", "quadrupole_coupling_size_MHz": 1.62, "highest_NQR_line_MHz": 0.33}, "Mn": {"Vzz_1e21_V_per_m2": -1.53, "asymmetry": 0.6, "Vzz_axis": "along a", "isotope": "55Mn", "quadrupole_coupling_size_MHz": 12.2, "highest_NQR_line_MHz": 3.44}, "S1": {"Vzz_1e21_V_per_m2": -3.18, "asymmetry": 0.67, "isotope": "33S", "quadrupole_coupling_size_MHz": 5.34, "highest_NQR_line_MHz": 2.86}, "S2": {"Vzz_1e21_V_per_m2": 1.67, "asymmetry": 0.02, "isotope": "33S", "quadrupole_coupling_size_MHz": 2.81, "highest_NQR_line_MHz": 1.4}, "S3": {"Vzz_1e21_V_per_m2": 1.87, "asymmetry": 0.38, "isotope": "33S", "quadrupole_coupling_size_MHz": 3.14, "highest_NQR_line_MHz": 1.61}}}, "ground_state": {"method": "r²SCAN", "program": "dft", "energy_above_hull_meV_per_atom": 90, "magnetic_order": "antiferromagnetic"}, "notes_on_the_results": {"notes": ["By Löwdin's projections, Mn's d orbitals hold 5.42 electrons, and dxy + dx²−y² − (dxz + dyz)/2 − dz² is −0.01, with z along the axis of Vzz. These counts move charge from anions to cations, so they compare only between sites with like neighbours, and to about 0.03 electron. A positive imbalance makes Vzz more positive, but uneven p orbitals, which aren't counted, often outweigh it.", "The remaining notes are on the crystal's structure and ground state.", "Without a U, the gap in r²SCAN of a compound with moments on an open d shell can be several times too narrow."]}, "run_times": {"this_property": ["r²SCAN single point with electric field gradients (48 atoms, 48 k-points, spin-polarised): 1.8 min on 16 vCPUs (AMD EPYC).", "r²SCAN single point (48 atoms, 48 k-points, spin-polarised): 2.5 min on 16 vCPUs (AMD EPYC).", "Together these used 67 vCPU-minutes."]}}